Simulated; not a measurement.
{"formula": "Ba8EuB6N12", "space_group": "Pm-3m", "property": "orbital make-up of the electronic states", "method": {"name": "r²SCAN, with Löwdin's projections of the states", "program": "our DFT code", "known_error": "In our tests on 61 crystals, our DFT code and VASP agreed within 0.05 eV on a centre and 1 point on a share nine times in ten, but another choice of orbitals often changes a share by 10 to 60% of itself, and typically moves a centre by 0.1 eV, or by 0.3 for an early metal's d and 0.7 for a metal's p."}, "notes": ["Our DFT code projects the states on free atoms' orbitals, made orthogonal by Löwdin's method, and our own script averages over energy, so counts and shares are approximate.", "A shell's centre is the mean energy of the middle 80% of its filled states, over all its element's atoms, and its marks are the means around their 10% and 90% points. Its count includes its share of the bonds, so a formally empty shell has one too.", "What a shell has below the lowest energy that is counted, as in the 2s bands of N, O and F, is left out, so its count can be short.", "Energies are from the valence-band top, and states are counted down to −12 eV, or −17 for Ba 5p. A shell may have gaps between its marks, so its centre is a mean and needn't be a level. Weight in a distant band can pull a mark far out, and the centre too.", "The shares of the highest filled and the lowest empty state are means over any states that are degenerate with them. Those within 0.3 eV can differ, since a flatter band nearby can outweigh that state.", "The rest of the states lies in shells that aren't named, such as most elements' outer s, or in no orbital, as between the atoms. At the lowest empty state it is so large that the named shells are a poor description. Most metals' empty p shells aren't projected on, so their neighbours' counts and shares take in part of that weight.", "The empty d shell of Ba is projected on for the shares, and not for the counts.", "The d shells of Ba and Eu are wide enough to take in part of the neighbours' states, so their weight in the filled states can be too high.", "These states are calculated without spin–orbit coupling, which would split Ba 5p and Eu 4f.", "The remaining notes are on the crystal's structure and ground state.", "r²SCAN can make the volume of a compound of divalent Eu 5% too small.", "r²SCAN puts europium's filled 4f states too high, so the real gap may be much wider than r²SCAN's.", "r²SCAN can choose the wrong magnetic order, or give one to a crystal that really has none."], "caution": "The crystal's structure or ground state is in some doubt; see the notes after the results.", "values": {"filled_shells": {"Ba 5p": {"electrons_per_atom": 5.8, "centre_eV": -13.93, "lower_mark_eV": -14.4, "upper_mark_eV": -13.3}, "Eu 5d": {"electrons_per_atom": 1.1, "centre_eV": -4.84, "lower_mark_eV": -6.4, "upper_mark_eV": -2.7}, "Eu 4f": {"electrons_per_atom": 6.9, "centre_eV": -0.07, "lower_mark_eV": -0.1, "upper_mark_eV": 0.0}, "B 2p": {"electrons_per_atom": 1.5, "centre_eV": -4.91, "lower_mark_eV": -5.4, "upper_mark_eV": -4.5}, "N 2p": {"electrons_per_atom": 4.3, "centre_eV": -4.13, "lower_mark_eV": -5.9, "upper_mark_eV": -2.4}}, "shares_within_0.3_eV_of_the_valence_band_top_percent": {"Eu 4f": 97, "Ba 5d": 1, "N 2p": 1}, "shares_within_0.3_eV_of_the_conduction_band_bottom_percent": {"Ba 5d": 80, "N 2p": 6, "B 2p": 1, "the rest": 12}, "shares_of_the_highest_filled_state_percent": {"Eu 4f": 96, "N 2p": 2, "Ba 5d": 1, "the rest": 1}, "shares_of_the_lowest_empty_state_percent": {"Ba 5d": 23, "N 2p": 7, "the rest": 70}, "other_spins_edge_below_the_valence_band_top_eV": 2.08, "other_spins_edge_above_the_conduction_band_bottom_eV": 0.01, "top_and_bottom_have_opposite_spins": false}, "structure": {"cell": {"a": 7.956}, "sites": [["Ba", "8g", 0.2619, 0.2619, 0.2619], ["Eu", "1a", 0, 0, 0], ["B", "3c", 0, 0.5, 0.5], ["B", "3d", 0.5, 0, 0], ["N", "6e", 0.3299, 0, 0], ["N", "6f", 0.1683, 0.5, 0.5]], "relaxed_in": "r²SCAN", "starting_structure": "a calculated one from the Materials Project"}, "ground_state": {"method": "r²SCAN", "program": "our DFT code", "energy_above_hull_meV_per_atom": 0, "magnetic_order": "ferromagnetic", "kind_of_order_is_decided_in_this_method": false}, "notes_on_the_results": {"notes": ["The highest energy at which Ba 5p holds most of the states is −13.54 eV, and the next band begins 6.60 eV above that.", "The remaining notes are on the crystal's structure and ground state.", "The magnetic order is undecided, since the lowest states are too close to rank with confidence. The spins lie 8.0 Å or more apart and hardly couple, so they would be paramagnetic at all but the lowest temperatures."]}, "run_times": {"this_property": ["Our DFT code, r²SCAN single point with density of states, 2 runs (27 atoms, 4×4×4 k-mesh, 7×7×7 k-mesh for the density of states, spin-polarised): 26 to 29 s each on 16 vCPUs (AMD EPYC).", "Of these, the runs added for the analysis of the shells (methods run: r²SCAN) used 6.9 vCPU-minutes.", "Of these, the runs added for the analysis of the band edges (methods run: r²SCAN) used 7.7 vCPU-minutes.", "A calculation may also rest on runs that weren't added for it."]}}